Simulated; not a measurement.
{"formula": "KUCl4", "space_group": "C2/c", "property": "refractive index and optical absorption", "method": {"name": "r²SCAN+U by independent particles, moved to HSE06's gap, without excitons, local fields, phonons or spin–orbit coupling", "program": "dft", "known_error": "We have no test on magnets, and in our tests on 54 other crystals with direct gaps over 1.2 eV, it missed the refractive index measured below the gap by 3% on average."}, "notes": ["Spin–orbit coupling, which is left out, splits a partly filled f shell, and may change the gap and this spectrum markedly.", "The onsets share the error of HSE06's gap. We have no test on such magnets, and in our tests on four magnetic dioxides of actinides HSE06 missed the measured gap by 0.3 eV on average.", "Coordinates of k are in the reciprocal axes of the conventional cell.", "The remaining notes are on the crystal's structure and ground state.", "The ground state's moments on uranium are the spins alone, without the orbital moments that spin–orbit coupling brings. The real moments on uranium, and their order, may be quite different, or they may vanish.", "The ground state's two gaps alone don't show whether spin–orbit coupling has inverted the bands.", "In our tests on UO₂, CeO₂ and CeF₃, the gap in r²SCAN+U was about 1 to 3 eV too narrow (against the measured gaps in Chen and Kaltsoyannis, J. Phys. Chem. C 126, 11426, 2022; Lukens et al., Chemical Science, 2023; and Itoh et al., Journal of Luminescence, 2009).", "r²SCAN+U can choose the wrong magnetic order, or give one to a crystal that really has none."], "caution": "Some of these results are doubtful; see the notes after them.", "values": {"refractive_index_at_long_wavelengths": 2.42, "electronic_permittivity": 6.73, "refractive_index_at_589_nm": 1.46, "refractive_index_at_589_nm_by_polarisation": {"along c": 0.74, "perpendicular to the bc plane": 1.81, "along b": 1.83}, "birefringence_at_long_wavelengths": 1.96, "birefringence_at_589_nm": 1.092, "abbe_number": null, "onset_of_direct_absorption_at_1_per_μm_eV": 0.85, "onset_above_band_gap_eV": 0.0, "onset_of_direct_absorption_at_10_per_μm_eV": 0.85, "direct_absorption_at_589_nm_per_μm": 3.0, "efficiency_of_an_ideal_solar_cell_0.5_μm_thick_by_direct_absorption_percent": 26.5}, "structure": {"cell": {"a": 9.316, "b": 13.415, "c": 6.865, "beta": 123.1}, "sites": [["K", "4e", 0, 0.1399, 0.25], ["U", "4e", 0, 0.5049, 0.25], ["Cl", "8f", 0.0941, 0.3367, 0.5606], ["Cl", "8f", 0.2186, 0.054, 0.7852]], "relaxed_in": "r²SCAN+U (U = 1 eV on uranium)", "starting_structure": "a calculated one from the Alexandria database"}, "ground_state": {"method": "r²SCAN+U", "program": "dft", "energy_above_hull_meV_per_atom": 93, "magnetic_order": "ferromagnetic", "kind_of_order_is_decided_in_this_method": false}, "notes_on_the_results": {"notes": ["Every transition is moved up by 0.51 eV, which makes the least direct gap 0.85 eV, as in HSE06. That is also its band gap.", "The transition across r²SCAN+U's least direct gap, at the zone-boundary point k = (0.5, 0.5, 0), is allowed: its Kane energy 2|p|²/m is 1.25 eV, as a mean over polarisations.", "Some polarisation reaches 1 per μm at 0.85 eV, and at 2.46 eV all of them do, a spread of 1.61 eV. The first polarisation lies along c and the last nearly perpendicular to the bc plane, 84° apart.", "Up to 8 eV, the mean ε₂, smoothed by 0.1 eV, has peaks of 15 at 0.9 eV, 0.32 at 2.6 eV, 0.61 at 4.5 eV and 1.4 at 5.9 eV.", "Light of 589 nm lies above the direct gap, so the index there is the real part of a complex one, which we haven't tested and which can change fast with the wavelength. The mean index rises by 0.2966 from 656 to 486 nm, for an Abbe number of 1.6, which doesn't count, since the crystal absorbs at or near those wavelengths.", "The mean indices, the absorption, its onsets and the efficiency are from n and k averaged over the three principal polarisations, whose permittivities are the eigenvalues of the complex tensor. The electronic permittivity is the mean of those eigenvalues in the static limit, and so needn't be the mean index squared. At 589 nm the three polarisations have indices of 0.74, 1.81 and 1.83, and coefficients 4πk/λ of 8.7, 0.11 and 0.02 per μm. The onsets that are given for single polarisations are for linear ones, which needn't be these. Where the polarisations differ much, a real film or powder can be far from their mean, depending on its grains' size and orientation.", "Sunlight (AM1.5G) offers 52.3 mA/cm² above the band gap of 0.85 eV, of which a film 500 nm thick on a mirror, with no reflection at its front, absorbs 51.1. With only the radiative loss of a perfect absorber with that gap, a film's efficiency would be 26.5%. That is as uncertain as the absorption near the edge.", "The shift exceeds the gap that it corrects, so the strength of the absorption near the edge is uncertain. Where that absorption is strong, the index is uncertain too, even at long wavelengths. In a magnet one shift for all transitions is crude, and those within an ion's own shell, which colour many such crystals, are missing. With uranium, spin–orbit coupling could lower the edge by anything from almost nothing to about 1.2 eV, and no value from this spectrum is corrected for that. If p, d or f levels of uranium form a band edge, spin–orbit coupling mixes them, which can shrink the spread between polarisations. r²SCAN+U misplaces the f levels of uranium, so the transitions from or to them are unreliable.", "The remaining notes are on the crystal's structure and ground state.", "The crystal lies 93 meV per atom above another structure of this formula, one from our own calculations in space group Pnma.", "The magnetic order is undecided, since the lowest states are too close to rank with confidence."]}, "run_times": {"this_property": ["HSE06 single point with band energies, 2 runs (12 atoms, 3×3×3 k-mesh, bands at 6 k-points, spin-polarised): 5.8 to 7.1 min each on 16 vCPUs.", "PBEsol+U single point, 2 runs (12 atoms, 12 k-points, spin-polarised): 32 s to 2.8 min each on 4 vCPUs (Intel Xeon).", "PBEsol+U search for the lowest filling of the orbitals (12 atoms, 12 k-points, spin-polarised, light settings): 5.4 min on 4 vCPUs (Intel Xeon).", "r²SCAN+U single point with independent-particle optics, 2 runs (12 atoms, 120 k-points, spin-polarised): 2.0 min (1 k-point for the optics, 40 empty bands) and 18 min (88 empty bands, k·p interpolation between the k-points) on 16 vCPUs.", "Together these used 9.3 vCPU-hours."]}}